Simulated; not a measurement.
{"formula": "CaLa2YAs4", "space_group": "P2/m", "property": "optical response and colour of a metal", "method": {"name": "r²SCAN+rVV10", "program": "dft", "known_error": "In our tests on 21 metals, its reflectance near 633 nm missed the measured one by 4 percentage points in the median, but by 19 to 28 in copper, TiN and AuAl₂, and in an earlier test by 38 in VN."}, "notes": ["The spectrum is that of independent particles, without local fields or spin–orbit coupling. The free electrons' damping isn't calculated, but taken as 0.1 eV. The transitions between bands are smeared by 0.1 eV, and their lifetimes, which would smooth peaks and dips, are left out.", "A reflectance is a flat surface's at normal incidence, and the colour is that of its mirror reflection in daylight. They and ε are means over polarisations. The film is free-standing and has that mean ε, and the sunlight is AM1.5G. The sphere is far smaller than the wavelength, and a value for a range is a mean over photon energy. The dip is the lowest clear local minimum from 390 to 750 nm, and its place is only rough.", "r²SCAN+rVV10 misplaces the f levels of La, so the transitions from or to them are unreliable.", "The lowest plasmon is taken as the first energy at which ε₁ rises through zero with an ε₂ under 2, or under 5 if that zero is sharp. The strongest peak of energy loss can lie far higher. Over 8 eV ε₁ often grazes zero, so the plasmon can be many eV wide, and another zero could have counted. Its energy hasn't been tested against measurement."], "values": {"unscreened_plasma_energy_of_free_electrons_eV": 2.62, "least_unscreened_plasma_energy_over_polarisations_eV": 2.49, "polarisation_of_plasmon_and_onset": "in the direction in which the crystal conducts best", "lowest_plasmon_eV": 10.49, "interband_onset_eV": null, "reflectance_percent": {"450 nm": 26, "550 nm": 26, "633 nm": 27, "650 nm": 28}, "permittivity_at_633_nm": {"ε1": 4.0, "ε2": 6.2}, "dip_in_reflectance": {"wavelength_nm": 420, "reflectance_percent": 25}, "interband_ε2": {"0.5 eV": 23, "0.75 eV": 13, "1 eV": 11, "1.25 eV": 10, "1.5 eV": 8.4, "2 eV": 6.0, "3 eV": 4.9, "5 eV": 8.3}, "colour_CIELAB": {"L*": 59, "a*": 0, "b*": 1, "C*": 1}, "sunlight_absorbed_by_an_opaque_piece_percent": 65, "daylight_through_a_10_nm_film_percent": 55, "width_of_hyperbolic_range_eV": 0.0, "absorption_of_a_small_sphere_in_water_um2_per_um3": {"400 to 700 nm": 14, "700 to 1350 nm": 11}, "mean_interband_ε2_from_800_to_2500_nm": 12}, "structure": {"cell": {"a": 7.309, "b": 4.286, "c": 7.449, "beta": 109.79}, "sites": [["Ca", "1a", 0, 0, 0], ["La", "1e", 0.5, 0.5, 0], ["La", "1g", 0.5, 0, 0.5], ["Y", "1f", 0, 0.5, 0.5], ["As", "2m", 0.2391, 0, 0.7418], ["As", "2n", 0.2426, 0.5, 0.2532]], "relaxed_in": "r²SCAN+rVV10", "starting_structure": "a calculated one from the Alexandria database"}, "ground_state": {"method": "r²SCAN+rVV10", "program": "dft", "energy_above_hull_meV_per_atom": 87, "magnetic_order": "none"}, "notes_on_the_results": {"notes": ["The free electrons' plasma energy is 2.62 eV (2.8 nearly perpendicular to the bc plane, 2.6 along b and 2.5 at 4° from c). The plasmon is given for light polarised in the direction in which the crystal conducts best. That polarisation's ε₁ first rises through zero at 0.99 eV, but with an ε₂ of 12 that is too damped to count as a plasmon. The lowest zero that is sharp, or has little loss, is the plasmon at 10.49 eV.", "Up to 8 eV, the mean ε₂ of the transitions between bands has local peaks of 23 at 0.5 eV and 8.4 at 5.2 eV. For light polarised in the direction in which the crystal conducts best, the ε₂ of the transitions between bands is already over 1 at 0.3 eV, the lowest energy that is looked at, so no onset is given. A clear window, in which it stays under 1 just above the plasmon, is looked for only where the plasmon lies under 5 eV.", "Between 0.5 and 5 eV, a small sphere of it in water absorbs with its most prominent peak at 2.76 eV, where its cross-section for each volume is 16 μm² per μm³ and ε is 4.2 + 5.0i for the polarisation that absorbs most. By 5 eV that cross-section has risen further, to 39. The sphere's plasmon needs ε₁ near −3.5 and a small ε₂.", "From 6.06 eV to 6.41 eV, ε₁ is negative for one polarisation and positive for another, and that is the widest of several such stretches. But to count as hyperbolic it has to be larger in size than ε₂ in both, and no such range is 0.05 eV wide. Within that stretch it comes nearest at 6.28 eV, where ε is −0.58 + 7.8i along b and 0.61 + 8.1i at 16° from a."]}, "run_times": {"this_property": ["r²SCAN+rVV10 single point with independent-particle optics (8 atoms, 250 k-points, 147 bands, k·p interpolation between the k-points): 65 s on 16 vCPUs (AMD EPYC)."]}}